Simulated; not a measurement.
{"formula": "HfTiAs2", "space_group": "P-3m1", "property": "electric field gradients and quadrupole couplings", "method": {"name": "r²SCAN", "program": "dft", "known_error": "In our tests on 74 crystals, 83 quadrupole couplings of various elements lay typically 10% from the measured ones, and within 25% four times in five, though small ones can be far off."}, "notes": ["The gradients are for atoms at rest. Vzz is the tensor's principal value of largest size. A coupling is the size of eQVzz/h, for the isotope's tabulated quadrupole moment Q (Stone, IAEA, INDC(NDS)-0833, 2021). A site's number counts its element's sites in the structure's order.", "Spin–orbit coupling is left out, which can move the gradients at and beside Hf. In our tests it moved some heavy elements' by next to nothing, and Bi's in Bi₂Se₃ by over half."], "caution": "Some of these results are doubtful; see the notes after them.", "structure": {"cell": {"a": 3.723, "c": 12.367}, "sites": [["Hf", "2d", "1/3", "2/3", 0.1247], ["Ti", "2d", "1/3", "2/3", 0.3897], ["As", "1a", 0, 0, 0], ["As", "1b", 0, 0, 0.5], ["As", "2d", "1/3", "2/3", 0.7386]], "relaxed_in": "r²SCAN", "starting_structure": "a calculated one from the Open Quantum Materials Database"}, "values": {"sites": {"Hf": {"Vzz_1e21_V_per_m2": -7.56, "asymmetry": 0.0, "isotope": "177Hf", "quadrupole_coupling_size_MHz": 616, "highest_NQR_line_MHz": 132}, "Ti": {"Vzz_1e21_V_per_m2": -1.76, "asymmetry": 0.0, "isotope": "49Ti", "quadrupole_coupling_size_MHz": 10.5, "highest_NQR_line_MHz": 2.26}, "As1": {"Vzz_1e21_V_per_m2": 2.77, "asymmetry": 0.0, "Vzz_axis": "along c", "isotope": "75As", "quadrupole_coupling_size_MHz": 20.9, "highest_NQR_line_MHz": 10.4}, "As2": {"Vzz_1e21_V_per_m2": 2.84, "asymmetry": 0.0, "Vzz_axis": "along c", "isotope": "75As", "quadrupole_coupling_size_MHz": 21.4, "highest_NQR_line_MHz": 10.7}, "As3": {"Vzz_1e21_V_per_m2": -0.53, "asymmetry": 0.0, "Vzz_axis": "along c", "isotope": "75As", "quadrupole_coupling_size_MHz": 4.01, "highest_NQR_line_MHz": 2.01}}}, "ground_state": {"method": "r²SCAN", "program": "dft", "energy_above_hull_meV_per_atom": 4, "magnetic_order": "none"}, "notes_on_the_results": {"notes": ["By Löwdin's projections, As1's p orbital along the axis of Vzz holds 1.28 electrons, and the two across it 1.30 each on average; As2's p orbital along the axis of Vzz holds 1.31 electrons, and the two across it 1.33 each on average; As3's p orbital along the axis of Vzz holds 1.32 electrons, and the two across it 1.29 each on average. These counts move charge from anions to cations, so they compare only between sites with like neighbours, and to about 0.03 electron. In our tests an imbalance of under 0.2 electron followed the gradient poorly.", "At Hf and Ti, a coarser mesh of k-points may change the gradient by up to a quarter, or by 0.04 × 10²¹ V/m² where it is small."]}, "run_times": {"this_property": ["r²SCAN single point with electric field gradients, 2 runs (8 atoms): 11 s (1,734 k-points) and 17 s (3,388 k-points) on 16 vCPUs (AMD EPYC).", "r²SCAN single point (8 atoms, 676 k-points): 24 s on 4 vCPUs (AMD EPYC).", "Together these used 9.1 vCPU-minutes."]}}